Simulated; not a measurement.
{"formula": "MgTiO3", "space_group": "R-3", "property": "the thermal expansion, the Grüneisen parameter, and the volume and bulk modulus when warm", "method": {"name": "quasi-harmonic phonons, starting from the crystal as relaxed in r²SCAN", "program": "The DFT code; the learned potential PET-OMAD; the learned potential PET-MAD; the learned potential PET-OMat", "settings": {"functional": "PBEsol", "axes": false}, "run_in": "PBEsol", "by_quantity": ["bulk modulus: PBEsol, Reuss's bound at 300 K, on the crystal relaxed again in that", "Grüneisen parameter: PBEsol, quasi-harmonic to first order, at 300 K, on the crystal relaxed again in that", "heat capacity: PBEsol, quasi-harmonic to first order, at constant pressure, with the electrons' part, if any, at 300 K, on the crystal relaxed again in that", "linear thermal expansion: PBEsol, quasi-harmonic to first order, at 300 K, on the crystal relaxed again in that; a mean over directions", "mean linear thermal expansion: PBEsol, quasi-harmonic to first order, on the crystal relaxed again in that; a mean over directions"], "in_general": "Phonons at a few wavevectors are calculated with the crystal pulled and pushed, after relaxing it in the chosen functional. Grüneisen's relation gives the expansion, at the volume of 0 K. Further anharmonicity and magnetic disorder are left out. For 50 simple crystals at 300 K, PBEsol and r²SCAN were typically 5–10% off measurement, and one time in ten a quarter off (Adachi, 2009; Corruccini and Gniewek, 1961; others). The DFT code gives the forces and stresses. Our own scripts take the compliance and the phonons by finite differences, and sum over the modes. Learned potentials, on structures that they relaxed, usually guide the choice of wavevectors and swelling.", "caveats": ["Learned potentials only chose its wavevectors and screened its stability.", "This first-order formula was chosen here over the full quasi-harmonic one because it matched measured expansions better, and this crystal may have been among those compared."]}, "caution": "Some of these results are doubtful; see the notes after them.", "values": {"mean_linear_thermal_expansion_at_300_K_by_PBEsol_in_10⁻⁶/K": 8.6, "mean_linear_thermal_expansion_from_300_to_1000_K_by_PBEsol_in_10⁻⁶/K": 10.4, "mean_Grüneisen_parameter_at_300_K_by_PBEsol": 1.42, "thermal_pressure_coefficient_at_300_K_by_PBEsol_in_MPa/K": 4.24, "Reuss_bulk_modulus_at_300_K_by_PBEsol_in_GPa": "162.0 (and 170.3 at 0 K without vibrations)", "heat_capacity_at_constant_pressure_at_300_K_by_PBEsol_in_J/(K·mol_of_atoms)": 18.8, "volume_at_300_K_with_vibrations_by_PBEsol_in_Å³_per_atom": "10.34 (and 10.20 without them)", "mean_linear_thermal_expansion_at_300_K_in_the_full_quasi-harmonic_approximation_by_PBEsol_in_10⁻⁶/K": 8.9, "share_of_the_positive_part_of_the_expansion_at_300_K_that_modes_with_a_negative_Grüneisen_parameter_cancel_by_PBEsol_in_%": 0}, "structure": {"cell": {"a": 5.054, "c": 13.879}, "sites": [["Mg", "6c", 0, 0, 0.1454], ["Ti", "6c", 0, 0, 0.356], ["O", "18f", 0.0177, 0.3717, 0.92]], "relaxed_in": "r²SCAN", "starting_structure": "a measured one from the Crystallography Open Database"}, "notes_on_the_results": {"notes": ["Thermal expansion, quasi-harmonic to first order, in the DFT code with PBEsol, after relaxing the crystal again in that method, to 10.20 Å³ per atom. The phonons are frozen waves at one special wavevector, in a supercell of 20 atoms, with the crystal pulled and pushed by up to 0.8%. The wavevectors were chosen by the learned potentials PET-OMAD and PET-MAD, which give 9.0 and 9.1 × 10⁻⁶/K for the mean coefficient, on structures that the potentials relaxed and DFT didn't. In our tests such a set typically missed a denser one's mean coefficient by 1%, and one time in ten by 4%.", "At 300 K the mean linear coefficient is 8.6 × 10⁻⁶/K. The mean coefficient is 2.5 at 100 K, 6.5 at 200 K, 9.6 at 400 K, 10.2 at 500 K, 10.7 at 700 K, 11.0 at 1000 K and 11.1 at 1300 K, and averages 10.4 from 300 to 1000 K. The modes and the stiffness are kept as at 0 K, so a real crystal's coefficient usually rises further when hot.", "At 300 K the coefficient is the mean Grüneisen parameter, 1.42, times the heat capacity, 2.99 J/(K cm³), over three times the bulk modulus, 164.5 GPa by Reuss's bound, all at the volume that zero-point motion gives at 0 K. The first two multiply to the thermal pressure coefficient, by which the pressure rises at fixed volume: 4.24 MPa/K. The full quasi-harmonic approximation, which lets the crystal soften as it swells and here, as a simplification, takes each frequency as a straight line in the strain, gives 8.9 × 10⁻⁶/K, and in insulators tends to overshoot.", "The lowest third of the modes, at 219 cm⁻¹ on average and with 43% of their kinetic energy on O, have a Grüneisen parameter of 1.27, and add 3.1 × 10⁻⁶/K to the mean coefficient. For the middle third (362 cm⁻¹, 55% on O) those are 1.67 and 3.5, and for the highest (586 cm⁻¹, 82% on O) 1.29 and 1.9. In our test, a finer set of wavevectors typically moved such a parameter by under 0.1, but by up to 0.4, and a frequency by up to 6%. No mode at these wavevectors has a negative Grüneisen parameter.", "Zero-point motion changes the static crystal's volume by +0.91%, and warming to 300 K by a further +0.39%, which makes 10.34 Å³ per atom. That takes the bulk modulus from the static crystal's 170.3 GPa to 162.0. The heat capacity at 300 K is 18.6 J/(K·mol of atoms) at constant volume, and 18.8 at constant pressure.", "The calculated modes' frequencies follow, in cm⁻¹ at the volume of 0 K, with each one's Grüneisen parameter under an even pressure in brackets. At q = (1/2, 0, 1/2): 129 (1.38), 158 (1.58), 158 (0.90), 192 (0.52), 201 (1.24), 220 (1.65), 273 (1.04), 274 (0.91), 282 (2.09), 302 (1.45), 305 (2.14), 321 (1.39), 322 (1.97), 338 (1.89), 344 (1.55), 365 (1.54), 374 (2.04), 404 (1.35), 424 (1.98), 427 (0.73), 435 (1.77), 467 (1.05), 476 (1.90), 514 (1.33), 566 (1.26), 588 (1.20), 657 (1.10), 671 (1.04), 722 (0.88), 762 (0.83). Here q is in the reciprocal axes of the conventional cell.", "In DFT the crystal is stable at the wavevectors that were calculated, near the volume that zero-point motion gives it, and hasn't been tested elsewhere. It is stable throughout the zone in the learned potentials PET-OMAD, PET-MAD and PET-OMat, on structures that the potentials relaxed and DFT didn't. Left out are defects, melting and other changes of phase, and any anharmonicity beyond the modes' shift with strain."], "on_the_method": {"caveats": ["The wavevectors were chosen by the learned potentials PET-OMAD and PET-MAD, which give 9.0 and 9.1 × 10⁻⁶/K for the mean coefficient, on structures that the potentials relaxed and DFT didn't. In our tests such a set typically missed a denser one's mean coefficient by 1%, and one time in ten by 4%.", "For the middle third (362 cm⁻¹, 55% on O) those are 1.67 and 3.5, and for the highest (586 cm⁻¹, 82% on O) 1.29 and 1.9. In our test, a finer set of wavevectors typically moved such a parameter by under 0.1, but by up to 0.4, and a frequency by up to 6%."]}}, "run_times": {"this_calculation": ["PBEsol single point, 52 runs: from 2 s (10 atoms, 98 k-points) to 24 s (20 atoms, 60 k-points) on 4 vCPUs (Intel Xeon), summing to 9.2 min.", "PBEsol relaxation (10 atoms, 98 k-points, 6 steps): 8 s on 4 vCPUs (Intel Xeon).", "The learned potential PET-OMAD, relaxation, and quasi-harmonic phonons in supercells (10-atom unit cell): 29 s on 4 vCPUs (AMD EPYC).", "The learned potential PET-MAD, relaxation, and quasi-harmonic phonons in supercells (10-atom unit cell): 40 s on 4 vCPUs (AMD EPYC).", "The learned potential PET-OMat, relaxation, and quasi-harmonic phonons in supercells (10-atom unit cell): 30 s on 4 vCPUs (AMD EPYC).", "Together these used 44 vCPU-minutes."]}}